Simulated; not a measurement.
{"series": "Core levels of the products of the adsorption of the methylchlorosilanes on bare Mo(110)", "what_changes": "the number of Cl", "about": "These values are gathered from the members' own records, and the series may have further members that aren't given here. A pair of members is compared in the methods that have both. The methods disagree on it if two put it in opposite orders, each by more than any stated margin, and it's otherwise too close to tell if one is within that margin. Signs are counted likewise. A percentage is null where the mean size is within the margin. Agreement between methods doesn't show that they're right.", "quantities": [{"quantity": "Si 2p3/2 binding energy from the Fermi level, in eV", "methods_and_checks": ["Plane-wave PAW DFT in VASP 6.6.1, as the difference of total energies with and without a core hole, corrected on a surface for the hole's periodic images. Each functional takes the same structure, which r²SCAN+rVV10 in our DFT code relaxed, mostly from a learned potential's proposal. Each element's binding energies are tied to one measured line, so the functionals' agreement on their size shows little, and it's their changes between members that test them. The runs have a frozen core, and on our test molecules r²SCAN's 2p shifts of Al, Si, P and S were on average 6 to 7% larger than all-electron PySCF's, by up to 0.6 eV, and some metals' were off by as large a share or more. A small shift whose initial- and final-state parts nearly cancel can be off by a larger one. A member with unlike atoms of an element gives the sort that its note names. Unless the quantity names an element, that atom can be of another element from one member to the next, as the one that binds comes first. Outside metals each face has its own zero, its vacuum level, so a change of binding energy between faces includes that of their potentials, and spectra wouldn't show it as it stands. Members can differ in their site and coverage, and their own records have the known errors."], "members": [{"member": "SiMe3Cl", "note": "2p3/2 of Si in C3H9Si, bonded to 3 C, and to 3 Mo of the surface; its sort is unchecked against measurements", "r²SCAN": 99.81, "RPBE": 99.85, "PBEsol": 99.89}, {"member": "SiMeCl3", "note": "2p3/2 of Si in CH3Si, bonded to C, and to 4 Mo of the surface; its sort is unchecked against measurements", "r²SCAN": 98.72, "RPBE": 98.83, "PBEsol": 98.97}, {"member": "SiCl4", "note": "2p3/2 of Si in ClSi, bonded to Cl, and to 4 Mo of the surface; its sort is unchecked against measurements", "r²SCAN": 99.11, "RPBE": 99.19, "PBEsol": 99.33}], "agreement": {"margin": 0.1, "all methods": {"on_each_member's_sign": {"agree": 3, "disagree": 0}, "on_each_pair's_order": {"agree": 3, "disagree": 0}}, "RPBE against r²SCAN": {"on_each_member's_sign": {"agree": 3, "disagree": 0}, "on_each_pair's_order": {"agree": 3, "disagree": 0}, "mean_difference": 0.0767, "mean_absolute_difference_as_percent_of_the_mean_size": 0.1, "mean_absolute_difference_in_changes_between_members_as_percent_of_their_mean_size": 6.4}, "PBEsol against r²SCAN": {"on_each_member's_sign": {"agree": 3, "disagree": 0}, "on_each_pair's_order": {"agree": 3, "disagree": 0}, "mean_difference": 0.183, "mean_absolute_difference_as_percent_of_the_mean_size": 0.2, "mean_absolute_difference_in_changes_between_members_as_percent_of_their_mean_size": 15.6}}}, {"quantity": "shift of the named atom's line from the free molecule's, in eV", "methods_and_checks": ["Plane-wave PAW DFT in VASP 6.6.1, as the difference of total energies with and without a core hole, corrected on a surface for the hole's periodic images. Each functional takes the same structure, which r²SCAN+rVV10 in our DFT code relaxed, mostly from a learned potential's proposal. Each element's binding energies are tied to one measured line, so the functionals' agreement on their size shows little, and it's their changes between members that test them. The runs have a frozen core, and on our test molecules r²SCAN's 2p shifts of Al, Si, P and S were on average 6 to 7% larger than all-electron PySCF's, by up to 0.6 eV, and some metals' were off by as large a share or more. A small shift whose initial- and final-state parts nearly cancel can be off by a larger one. A member with unlike atoms of an element gives the sort that its note names. Unless the quantity names an element, that atom can be of another element from one member to the next, as the one that binds comes first. Outside metals each face has its own zero, its vacuum level, so a change of binding energy between faces includes that of their potentials, and spectra wouldn't show it as it stands. Members can differ in their site and coverage, and their own records have the known errors."], "members": [{"member": "SiMe3Cl", "note": "2p3/2 of Si in C3H9Si, bonded to 3 C, and to 3 Mo of the surface; counted from free SiMe3Cl's Si bonded to 3 C and Cl; its sort is unchecked against measurements", "r²SCAN": -2.47, "RPBE": -2.51, "PBEsol": -2.27}, {"member": "SiMeCl3", "note": "2p3/2 of Si in CH3Si, bonded to C, and to 4 Mo of the surface; counted from free SiMeCl3's Si bonded to C and 3 Cl; its sort is unchecked against measurements", "r²SCAN": -5.8, "RPBE": -5.66, "PBEsol": -5.3}, {"member": "SiCl4", "note": "2p3/2 of Si in ClSi, bonded to Cl, and to 4 Mo of the surface; counted from free SiCl4's Si bonded to 4 Cl; its sort is unchecked against measurements", "r²SCAN": -6.46, "RPBE": -6.28, "PBEsol": -5.92}], "agreement": {"margin": 0.1, "all methods": {"on_each_member's_sign": {"agree": 3, "disagree": 0}, "on_each_pair's_order": {"agree": 3, "disagree": 0}}, "RPBE against r²SCAN": {"on_each_member's_sign": {"agree": 3, "disagree": 0}, "on_each_pair's_order": {"agree": 3, "disagree": 0}, "mean_difference": 0.0933, "mean_absolute_difference_as_percent_of_the_mean_size": 2.4, "mean_absolute_difference_in_changes_between_members_as_percent_of_their_mean_size": 5.5}, "PBEsol against r²SCAN": {"on_each_member's_sign": {"agree": 3, "disagree": 0}, "on_each_pair's_order": {"agree": 3, "disagree": 0}, "mean_difference": 0.413, "mean_absolute_difference_as_percent_of_the_mean_size": 8.4, "mean_absolute_difference_in_changes_between_members_as_percent_of_their_mean_size": 8.5}}}, {"quantity": "Cl 2p3/2 binding energy from the Fermi level, in eV", "methods_and_checks": ["Plane-wave PAW DFT in VASP 6.6.1, as the difference of total energies with and without a core hole, corrected on a surface for the hole's periodic images. Each functional takes the same structure, which r²SCAN+rVV10 in our DFT code relaxed, mostly from a learned potential's proposal. Each element's binding energies are tied to one measured line, so the functionals' agreement on their size shows little, and it's their changes between members that test them. The runs have a frozen core, and on our test molecules r²SCAN's 2p shifts of Al, Si, P and S were on average 6 to 7% larger than all-electron PySCF's, by up to 0.6 eV, and some metals' were off by as large a share or more. A small shift whose initial- and final-state parts nearly cancel can be off by a larger one. A member with unlike atoms of an element gives the sort that its note names. Unless the quantity names an element, that atom can be of another element from one member to the next, as the one that binds comes first. Outside metals each face has its own zero, its vacuum level, so a change of binding energy between faces includes that of their potentials, and spectra wouldn't show it as it stands. Members can differ in their site and coverage, and their own records have the known errors."], "members": [{"member": "SiMe3Cl", "note": "2p3/2 of Cl, bonded to 3 Mo of the surface; its sort is unchecked against measurements", "r²SCAN": 199.43, "RPBE": 199.45, "PBEsol": 199.49}, {"member": "SiMeCl3", "note": "2p3/2 of Cl, bonded to 3 Mo of the surface; its sort is unchecked against measurements", "r²SCAN": 199.48, "RPBE": 199.5, "PBEsol": 199.54}, {"member": "SiCl4", "note": "2p3/2 of Cl, bonded to 3 Mo of the surface; its sort is unchecked against measurements", "r²SCAN": 199.27, "RPBE": 199.32, "PBEsol": 199.37}], "agreement": {"margin": 0.1, "all methods": {"on_each_member's_sign": {"agree": 3, "disagree": 0}, "on_each_pair's_order": {"agree": 2, "disagree": 0, "too_close_to_tell": 1}}, "RPBE against r²SCAN": {"on_each_member's_sign": {"agree": 3, "disagree": 0}, "on_each_pair's_order": {"agree": 2, "disagree": 0, "too_close_to_tell": 1}, "mean_difference": 0.03, "mean_absolute_difference_as_percent_of_the_mean_size": 0.0, "mean_absolute_difference_in_changes_between_members_as_percent_of_their_mean_size": 14.3}, "PBEsol against r²SCAN": {"on_each_member's_sign": {"agree": 3, "disagree": 0}, "on_each_pair's_order": {"agree": 2, "disagree": 0, "too_close_to_tell": 1}, "mean_difference": 0.0733, "mean_absolute_difference_as_percent_of_the_mean_size": 0.0, "mean_absolute_difference_in_changes_between_members_as_percent_of_their_mean_size": 19.0}}}, {"quantity": "C 1s binding energy from the Fermi level, in eV", "methods_and_checks": ["Plane-wave PAW DFT in VASP 6.6.1, as the difference of total energies with and without a core hole, corrected on a surface for the hole's periodic images. Each functional takes the same structure, which r²SCAN+rVV10 in our DFT code relaxed, mostly from a learned potential's proposal. Each element's binding energies are tied to one measured line, so the functionals' agreement on their size shows little, and it's their changes between members that test them. The runs have a frozen core, and on our test molecules r²SCAN's 2p shifts of Al, Si, P and S were on average 6 to 7% larger than all-electron PySCF's, by up to 0.6 eV, and some metals' were off by as large a share or more. A small shift whose initial- and final-state parts nearly cancel can be off by a larger one. A member with unlike atoms of an element gives the sort that its note names. Unless the quantity names an element, that atom can be of another element from one member to the next, as the one that binds comes first. Outside metals each face has its own zero, its vacuum level, so a change of binding energy between faces includes that of their potentials, and spectra wouldn't show it as it stands. Members can differ in their site and coverage, and their own records have the known errors."], "members": [{"member": "SiMe3Cl", "note": "1s of C in C3H9Si, bonded to 3 H and Si, and to Mo of the surface; its sort is unchecked against measurements", "r²SCAN": 283.96, "RPBE": 283.99, "PBEsol": 284.0}, {"member": "SiMeCl3", "note": "1s of C in CH3Si, bonded to 3 H and Si; its sort is unchecked against measurements", "r²SCAN": 284.05, "RPBE": 284.11, "PBEsol": 284.11}], "agreement": {"margin": 0.1, "all methods": {"on_each_member's_sign": {"agree": 2, "disagree": 0}, "on_each_pair's_order": {"agree": 0, "disagree": 0, "too_close_to_tell": 1}}, "RPBE against r²SCAN": {"on_each_member's_sign": {"agree": 2, "disagree": 0}, "on_each_pair's_order": {"agree": 0, "disagree": 0, "too_close_to_tell": 1}, "mean_difference": 0.045, "mean_absolute_difference_as_percent_of_the_mean_size": 0.0, "mean_absolute_difference_in_changes_between_members_as_percent_of_their_mean_size": null}, "PBEsol against r²SCAN": {"on_each_member's_sign": {"agree": 2, "disagree": 0}, "on_each_pair's_order": {"agree": 0, "disagree": 0, "too_close_to_tell": 1}, "mean_difference": 0.05, "mean_absolute_difference_as_percent_of_the_mean_size": 0.0, "mean_absolute_difference_in_changes_between_members_as_percent_of_their_mean_size": null}}}, {"quantity": "shift from the substrate's own line, of a surface atom that the species has changed, in eV", "methods_and_checks": ["Plane-wave PAW DFT in VASP 6.6.1, as the difference of total energies with and without a core hole, corrected on a surface for the hole's periodic images. Each functional takes the same structure, which r²SCAN+rVV10 in our DFT code relaxed, mostly from a learned potential's proposal. Each element's binding energies are tied to one measured line, so the functionals' agreement on their size shows little, and it's their changes between members that test them. The runs have a frozen core, and on our test molecules r²SCAN's 2p shifts of Al, Si, P and S were on average 6 to 7% larger than all-electron PySCF's, by up to 0.6 eV, and some metals' were off by as large a share or more. A small shift whose initial- and final-state parts nearly cancel can be off by a larger one. A member with unlike atoms of an element gives the sort that its note names. Unless the quantity names an element, that atom can be of another element from one member to the next, as the one that binds comes first. Outside metals each face has its own zero, its vacuum level, so a change of binding energy between faces includes that of their potentials, and spectra wouldn't show it as it stands. Members can differ in their site and coverage, and their own records have the known errors."], "members": [{"member": "SiMe3Cl", "note": "3d5/2 of surface Mo bonded to 10 Mo, and to Cl of the species; its sort is unchecked against measurements", "r²SCAN": -0.16, "RPBE": -0.18, "PBEsol": -0.17}, {"member": "SiMeCl3", "note": "3d5/2 of surface Mo bonded to 10 Mo, and to Si of the species; its sort is unchecked against measurements", "r²SCAN": -0.29, "RPBE": -0.29, "PBEsol": -0.3}, {"member": "SiCl4", "note": "3d5/2 of surface Mo bonded to 10 Mo, and to Si of the species; its sort is unchecked against measurements", "r²SCAN": -0.36, "RPBE": -0.36, "PBEsol": -0.36}], "agreement": {"margin": 0.1, "all methods": {"on_each_member's_sign": {"agree": 3, "disagree": 0}, "on_each_pair's_order": {"agree": 2, "disagree": 0, "too_close_to_tell": 1}}, "RPBE against r²SCAN": {"on_each_member's_sign": {"agree": 3, "disagree": 0}, "on_each_pair's_order": {"agree": 2, "disagree": 0, "too_close_to_tell": 1}, "mean_difference": -0.00667, "mean_absolute_difference_as_percent_of_the_mean_size": 2.5, "mean_absolute_difference_in_changes_between_members_as_percent_of_their_mean_size": 10.0}, "PBEsol against r²SCAN": {"on_each_member's_sign": {"agree": 3, "disagree": 0}, "on_each_pair's_order": {"agree": 2, "disagree": 0, "too_close_to_tell": 1}, "mean_difference": -0.00667, "mean_absolute_difference_as_percent_of_the_mean_size": 2.5, "mean_absolute_difference_in_changes_between_members_as_percent_of_their_mean_size": 5.0}}}]}